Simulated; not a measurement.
{"formula": "Ti(PO4)F", "space_group": "C2/c", "property": "Seebeck coefficient against doping and temperature", "of": {"carriers": "holes"}, "method": {"name": "Boltzmann equation at a constant relaxation time, on r²SCAN's bands with spin–orbit coupling", "program": "The DFT code and BoltzTraP2 26.3.1", "known_error": "In our only tests with gaps over 1 eV in r²SCAN, on three oxides and TiCoSb, whose gaps reach 2.2 eV, it fell short of all 14 measured coefficients, typically by a third."}, "notes": ["BoltzTraP2 interpolated the bands from 311 k-points that symmetry leaves distinct, and misses further points near the edges by about 2 meV.", "Each mass is that of one parabolic band with as many holes and the same conductivity or Seebeck coefficient.", "The values without an axis are for grains of all orientations side by side. In so low a symmetry the axes are the conductivity's principal ones, which are found anew at each doping and temperature.", "While one sign of carrier conducts, the coefficient depends on how the relaxation time changes with energy, and not on its length. The second set of values has scattering in proportion to the density of states, which in doped crystals missed measurements by more, nearly always falling short, and sometimes had the wrong sign.", "Doping only moves the Fermi level in the static crystal's bands, which is crude at 10²¹ per cm³. Phonon drag and polarons are left out, and whether the crystal can be so doped or so heated isn't calculated.", "The remaining notes are on the crystal's structure and ground state.", "In a wide-gap oxide of Ti, V, Nb, Ta, Mo or W, the gap in r²SCAN is typically 0 to 15% below the measured edge of absorption, by our tests."], "caution": "Some of these results are doubtful; see the notes after them.", "structure": {"cell": {"a": 7.334, "b": 7.122, "c": 7.317, "beta": 118.73}, "sites": [["Ti", "4c", 0.25, 0.25, 0], ["P", "4e", 0, 0.1286, 0.25], ["O", "8f", 0.1034, 0.2539, 0.1567], ["O", "8f", 0.1644, 0.0027, 0.4199], ["F", "4e", 0, 0.6684, 0.25]], "relaxed_in": "r²SCAN", "starting_structure": "a calculated one from the Materials Project"}, "values": {"net_doping_per_cm3": [1e+18, 1e+19, 1e+20, 1e+21], "seebeck_coefficient_microvolt_per_K": {"300 K": [750, 552, 356, 172], "600 K": [819, 620, 422, 225], "900 K": [855, 657, 458, 261]}, "seebeck_coefficient_with_scattering_by_density_of_states_microvolt_per_K": {"300 K": [673, 475, 282, 128], "600 K": [786, 588, 391, 204], "900 K": [831, 633, 435, 240]}, "seebeck_coefficient_by_axis_microvolt_per_K": {"best conducting": {"300 K": [766, 568, 371, 182], "600 K": [825, 626, 428, 229], "900 K": [856, 658, 459, 260]}, "second": {"300 K": [734, 536, 341, 164], "600 K": [810, 612, 414, 218], "900 K": [848, 649, 451, 254]}, "third": {"300 K": [751, 552, 355, 162], "600 K": [820, 622, 424, 228], "900 K": [871, 673, 475, 280]}}, "conductivity_over_relaxation_time_1e18_per_ohm_m_s": {"300 K": [0.0057, 0.057, 0.57, 5.4], "600 K": [0.0047, 0.047, 0.47, 4.5], "900 K": [0.004, 0.04, 0.4, 3.9]}, "conductivity_over_relaxation_time_by_axis_1e18_per_ohm_m_s": {"best conducting": {"300 K": [0.0075, 0.075, 0.75, 7.6], "600 K": [0.0068, 0.068, 0.68, 6.6], "900 K": [0.0059, 0.059, 0.58, 5.7]}, "second": {"300 K": [0.0072, 0.072, 0.71, 6.3], "600 K": [0.0054, 0.054, 0.54, 5.1], "900 K": [0.0045, 0.045, 0.44, 4.3]}, "third": {"300 K": [0.0023, 0.023, 0.23, 2.2], "600 K": [0.0019, 0.019, 0.19, 1.8], "900 K": [0.0017, 0.017, 0.17, 1.6]}}, "fermi_level_below_the_valence_band_top_eV": {"300 K": [-0.16, -0.1, -0.04, 0.04], "600 K": [-0.38, -0.26, -0.14, -0.01], "900 K": [-0.61, -0.43, -0.25, -0.07]}, "conductivity_mass_in_electron_masses": {"300 K": [4.9, 4.9, 5.0, 5.2], "600 K": [6.0, 6.0, 6.0, 6.3], "900 K": [7.0, 7.0, 7.1, 7.3]}, "seebeck_mass_in_electron_masses": {"300 K": [7.3, 7.3, 7.4, 7.5], "600 K": [6.2, 6.2, 6.2, 5.9], "900 K": [5.5, 5.5, 5.5, 5.3]}, "highest_power_factor_over_relaxation_time_1e10_W_per_m_K2_s": {"300 K": 16, "600 K": 23, "900 K": 26}, "doping_at_that_power_factor_per_cm3": {"300 K": 1e+21, "600 K": 1e+21, "900 K": 1e+21}, "seebeck_coefficient_at_that_power_factor_microvolt_per_K": {"300 K": 172, "600 K": 225, "900 K": 261}, "gap_of_these_bands_eV": 3.02}, "ground_state": {"method": "r²SCAN", "program": "dft", "energy_above_hull_meV_per_atom": 0, "magnetic_order": "none"}, "notes_on_the_results": {"notes": ["The bands have a gap of 3.02 eV, against a gap of 3.02 eV without spin–orbit coupling.", "Within 0.3 eV of their top, the valence bands have maxima at Γ (one valley), at the zone-boundary point k = (0.5, 0.5, −0.5) (one valley, 0.24 eV lower), at the zone-boundary point k = (0.5, 0.5, −0.5) (one valley, 0.24 eV lower) and at the zone-boundary point k = (0.5, 0.5, −0.5) (one valley, 0.29 eV lower). Here k is in the reciprocal axes of the conventional cell. Valleys with a barrier of under 15 meV between them count as one.", "The highest power factor is sought among the dopings of 10¹⁷ to 10²¹ per cm³ that give the coefficient the carriers' own sign, and leave the Fermi level within 0.5 eV of the gap. At 300, 600 and 900 K it is still rising at one of those limits.", "The remaining notes are on the crystal's structure and ground state.", "The crystal's relaxation began in space group P-1 with 14 atoms in the primitive cell, and ended within 0.03 Å of the higher symmetry of space group C2/c."]}, "run_times": {"this_property": ["r²SCAN+SOC single point with band energies, 2 runs (14 atoms, 72 k-points): 29 s (bands at 122 k-points) and 50 s (bands at 229 k-points) on 16 vCPUs (Intel Xeon).", "BoltzTraP2, band interpolation and Boltzmann transport (14 atoms, 12 bands, 311 irreducible k-points): 5 s on 4 vCPUs (AMD EPYC).", "BoltzTraP2, band interpolation and search for valleys (14 atoms, 12 bands, 311 irreducible k-points): 2 s on 4 vCPUs (AMD EPYC).", "Together these used 22 vCPU-minutes."]}}